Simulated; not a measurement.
{"formula": "MgZr2O5", "space_group": "Cmcm", "property": "spin–orbit splittings at the band edges", "method": {"name": "r²SCAN with spin–orbit coupling", "program": "dft", "known_error": "In our tests on 11 semiconductors with no atom heavier than tellurium, r²SCAN's split-off energies were typically 5% under the measured ones (in Carrier and Wei, arXiv:cond-mat/0403409), while its gaps are usually too narrow, and its spin splittings have had only one test against measurement (Sakano et al., arXiv:1205.3005)."}, "notes": ["The bands, and so the gap, were made self-consistent with spin–orbit coupling, with no atom moved.", "The crystal has an inversion, which with time reversal keeps every level twofold, so no band's spins are split.", "Coordinates of k are in the reciprocal axes of the conventional cell.", "The remaining notes are on the crystal's structure and ground state.", "The gap in r²SCAN is typically 20 to 30% too narrow, by our tests."], "values": {"r²SCAN_gap_without_the_coupling_eV": 4.92, "r²SCAN_gap_with_the_coupling_eV": 4.92, "valence_top_at": "Γ", "conduction_bottom_at": "zone-boundary point k = (0, 1, 0)", "valence_spin_splitting_meV": 0, "valence_spin_splitting_coefficient_α_eV_Å": 0, "conduction_spin_splitting_meV": 0, "conduction_spin_splitting_coefficient_α_eV_Å": 0}, "structure": {"cell": {"a": 3.976, "b": 10.375, "c": 10.457}, "sites": [["Mg", "4c", 0, 0.1851, 0.25], ["Zr", "8f", 0, 0.1369, 0.5692], ["O", "4c", 0, 0.769, 0.25], ["O", "8f", 0, 0.0486, 0.1138], ["O", "8f", 0, 0.3049, 0.069]], "relaxed_in": "r²SCAN", "starting_structure": "a calculated one from the Open Quantum Materials Database"}, "ground_state": {"method": "r²SCAN", "program": "dft", "energy_above_hull_meV_per_atom": 54, "magnetic_order": "none"}, "notes_on_the_results": {"notes": ["Without the coupling, neither edge is a threefold level that lies clear of the other bands, so no split-off energy is given."]}, "run_times": {"this_property": ["r²SCAN+SOC single point with band energies (16 atoms, 48 k-points, with a search for the band edges): 3.8 min on 16 vCPUs (Intel Xeon)."]}}